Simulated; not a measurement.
{"formula": "TiMoSn", "space_group": "I4/mmm", "property": "orbital make-up of the electronic states", "method": {"name": "r²SCAN, with Löwdin's projections of the states", "program": "our DFT code", "known_error": "In our tests on 61 crystals, our DFT code and VASP agreed within 0.05 eV on a centre and 1 point on a share nine times in ten, but another choice of orbitals often changes a share by 10 to 60% of itself, and typically moves a centre by 0.1 eV, or by 0.3 for an early metal's d and 0.7 for a metal's p."}, "notes": ["Our DFT code projects the states on free atoms' orbitals, made orthogonal by Löwdin's method, and our own script averages over energy, so counts and shares are approximate.", "A shell's centre is the mean energy of the middle 80% of its filled states, over all its element's atoms, and its marks are the means around their 10% and 90% points. Its count includes its share of the bonds, so a formally empty shell has one too.", "Energies are from the Fermi level, and states are counted down to −17 eV. A shell may have gaps between its marks, so its centre is a mean and needn't be a level. Weight in a distant band can pull a mark far out, and the centre too.", "Densities of states are of both spins, and are converged to about 5%, except beside narrow peaks and in dips. Those at the Fermi level are averaged over about 0.1 eV, so beside a steep edge they take in its tail.", "The rest of the states lies in shells that aren't named, such as most elements' outer s, or in no orbital, as between the atoms. Most metals' empty p shells aren't projected on, so their neighbours' counts and shares take in part of that weight.", "These states are calculated without spin–orbit coupling, which would split Sn 5p."], "caution": "The crystal's structure or ground state is in some doubt; see the notes after the results.", "values": {"filled_shells": {"Ti 3d": {"electrons_per_atom": 2.9, "centre_eV": -1.76, "lower_mark_eV": -4.2, "upper_mark_eV": -0.2}, "Mo 4d": {"electrons_per_atom": 5.3, "centre_eV": -2.41, "lower_mark_eV": -3.9, "upper_mark_eV": -0.9}, "Sn 5s": {"electrons_per_atom": 1.4, "centre_eV": -7.78, "lower_mark_eV": -10.0, "upper_mark_eV": -3.5}, "Sn 5p": {"electrons_per_atom": 2.8, "centre_eV": -3.15, "lower_mark_eV": -7.3, "upper_mark_eV": -0.9}}, "states_at_the_fermi_level_per_eV_per_atom": 0.85, "mean_states_per_eV_per_atom_in_ranges_from_the_fermi_level": {"−1.5 to 0 eV": 0.75, "−0.3 to 0 eV": 0.69, "0 to 0.3 eV": 0.96, "0 to 1.5 eV": 0.76}, "shares_at_the_fermi_level_percent": {"Ti 3d": 61, "Mo 4d": 20, "Sn 5p": 10, "Sn 5s": 1, "the rest": 8}, "states_at_the_fermi_level_per_eV_per_atom_of_its_element": {"Ti 3d": 1.56, "Mo 4d": 0.51, "Sn 5s": 0.023, "Sn 5p": 0.26}}, "structure": {"cell": {"a": 3.241, "c": 21.764}, "sites": [["Ti", "4e", 0, 0, 0.1459], ["Mo", "4e", 0, 0, 0.2842], ["Sn", "4e", 0, 0, 0.4335]], "relaxed_in": "r²SCAN", "starting_structure": "a calculated one from the Alexandria database"}, "ground_state": {"method": "r²SCAN", "program": "our DFT code", "energy_above_hull_meV_per_atom": 97, "magnetic_order": "antiferromagnetic", "kind_of_order_is_decided_in_this_method": false}, "notes_on_the_results": {"notes": ["Within 1.5 eV of the Fermi level the density of states, per eV and atom and averaged over about 0.1 eV, is highest (1.12) at the upper end of that range. Within 1.5 eV of the Fermi level it is lowest (0.53) at +1.30 eV.", "The remaining notes are on the crystal's structure and ground state.", "The magnetic order is undecided, since the lowest states are too close to rank with confidence. DFT often gives a metal weak moments that the real one lacks, so this one's may not be real."]}, "run_times": {"this_property": ["Our DFT code, r²SCAN single point with density of states, 2 runs (12 atoms, 1,200-point k-mesh for the density of states, spin-polarised): 34 s (363 k-points) and 59 s (867 k-points) on 16 vCPUs."]}}